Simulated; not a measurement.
{"formula": "Zr5FeSb3", "space_group": "P6_3/mcm", "property": "surface energy and work function", "of": {"face": "(1 0 -1 0)", "termination": "2 Sb, with 2 Zr at 0.39 Å beneath it as cut"}, "method": {"name": "r²SCAN on a slab", "program": "dft", "known_error": "In our r²SCAN tests on four faces of Fe and Ni, work functions were 0.25 to 1.0 eV too low, and Fe's mean surface energy matched measurement; other magnets' are untested."}, "notes": ["The slab was started in the crystal's magnetic order, and no other was tried at the face.", "The surface stress is rough: in our test on one face of a metal, it went from 0.8 to 1.9 N/m with the mesh and the thickness.", "The moments are sizes, for each element's outermost atoms, however deep those lie. Each is within a sphere whose radius is about 0.4 of its atom's shortest bond, so a change in that bond at the face changes the value by that alone.", "The cut breaks 23.9 Zr–Sb (3.02 to 3.08 Å) and 16.0 Zr–Zr (3.50 to 3.59 Å) bonds per nm², for the two new faces together.", "The slab is bare and stoichiometric. A learned potential (PET-OMat) chose its cut and starting positions, from which r²SCAN relaxed it. A reconstruction may have been missed, and no other thickness was tried.", "The values leave out spin–orbit coupling.", "The remaining notes are on the crystal's structure and ground state.", "r²SCAN puts the magnetic metals Cr, Fe and Co too low in energy beside many of their compounds, so one that has been made can seem unstable, most of all where that element is among its competing phases.", "A non-collinear magnetic order, of which none was calculated, may be lower.", "r²SCAN can give a metal moments that are too large, or that the real one lacks, and can choose the wrong order."], "caution": "The crystal's structure or ground state is in some doubt; see the notes after the results.", "values": {"surface_energy_J_per_m2": 1.16, "work_function_eV": 4.11, "tensile_surface_stress_averaged_over_directions_N_per_m": 2.4, "outer_atoms_move_out_from_slab_middle_A": {"Sb": 0.11}, "moment_within_spheres_of_topmost_atoms_μB": {"Fe": 2.34}, "their_moment_within_spheres_in_the_crystal_μB": {"Fe": 2.42}}, "structure": {"cell": {"a": 8.648, "c": 5.8}, "sites": [["Zr", "4d", "1/3", "2/3", 0], ["Zr", "6g", 0.2626, 0, 0.25], ["Fe", "2b", 0, 0, 0], ["Sb", "6g", 0.615, 0, 0.25]], "relaxed_in": "r²SCAN", "starting_structure": "a calculated one from the Materials Project", "slab": {"atoms": 72, "thickness_A": 15.0, "surface_cell": {"a": 10.41, "b": 10.41, "gamma": 67.7}}}, "ground_state": {"method": "r²SCAN", "program": "dft", "energy_above_hull_meV_per_atom": 19, "magnetic_order": "antiferromagnetic"}, "notes_on_the_results": {"notes": ["The remaining notes are on the crystal's structure and ground state.", "In its magnetic order, a distortion shifts atoms by up to 0.08 Å, which is averaged out in the structure that is given."]}, "run_times": {"this_property": ["The learned potential PET-OMat, first guess at the structure, which DFT may not use (36 atoms): 8 s on 4 vCPUs (Intel Xeon).", "The learned potential PET-OMat, screening and relaxations of candidate slabs, 3 runs (at most 96 atoms): from 51 s (1 face) to 2.2 min (4 faces) on 16 vCPUs, summing to 4.3 min.", "r²SCAN relaxation in a fixed cell, 2 runs (72 atoms, spin-polarised, cell with vacuum): 8.7 min (16 k-points, 6 steps) and 9.8 min (15 k-points, 7 steps) on 16 vCPUs (AMD EPYC).", "r²SCAN relaxation in a fixed cell, 3 runs (72 atoms, spin-polarised, cell with vacuum): from 9.7 min (20 k-points, 7 steps) to 18 min (15 k-points, 8 steps) on 32 vCPUs, summing to 43 min.", "r²SCAN single point, 7 runs (spin-polarised): from 5.0 min (72 atoms, 28 k-points, cell with vacuum) to 22 min (72 atoms, 42 k-points, cell with vacuum) on 16 vCPUs (AMD EPYC), summing to 82 min.", "r²SCAN single point (72 atoms, 28 k-points, spin-polarised, cell with vacuum): 7.9 min on 32 vCPUs (AMD EPYC).", "Together these used 55 vCPU-hours.", "These runs were for 5 cuts of its faces together."]}}